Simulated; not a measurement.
{"formula": "Sc2ZrC2", "space_group": "R-3m", "property": "orbital make-up of the electronic states", "method": {"name": "r²SCAN, with Löwdin's projections of the states", "program": "our DFT code", "known_error": "In our tests on 61 crystals, our DFT code and VASP agreed within 0.05 eV on a centre and 1 point on a share nine times in ten, but another choice of orbitals often changes a share by 10 to 60% of itself, and typically moves a centre by 0.1 eV, or by 0.3 for an early metal's d and 0.7 for a metal's p."}, "notes": ["Our DFT code projects the states on free atoms' orbitals, made orthogonal by Löwdin's method, and our own script averages over energy, so counts and shares are approximate.", "A shell's centre is the mean energy of the middle 80% of its filled states, over all its element's atoms, and its marks are the means around their 10% and 90% points. Its count includes its share of the bonds, so a formally empty shell has one too.", "Energies are from the Fermi level, and states are counted down to −17 eV. A shell may have gaps between its marks, so its centre is a mean and needn't be a level. Weight in a distant band can pull a mark far out, and the centre too.", "Densities of states are of both spins, and are converged to about 5%, except beside narrow peaks and in dips. Those at the Fermi level are averaged over about 0.1 eV, so beside a steep edge they take in its tail.", "The rest of the states lies in shells that aren't named, such as most elements' outer s, or in no orbital, as between the atoms. Most metals' empty p shells aren't projected on, so their neighbours' counts and shares take in part of that weight.", "The d shell of Sc is wide enough to take in part of the neighbours' states, so its weight in the filled states and at the Fermi level can be too high."], "values": {"filled_shells": {"Sc 3d": {"electrons_per_atom": 1.7, "centre_eV": -1.99, "lower_mark_eV": null, "upper_mark_eV": -0.4}, "Zr 4d": {"electrons_per_atom": 2.7, "centre_eV": null, "lower_mark_eV": null, "upper_mark_eV": -0.8}, "C 2p": {"electrons_per_atom": 3.4, "centre_eV": -2.39, "lower_mark_eV": -3.8, "upper_mark_eV": -1.2}}, "states_at_the_fermi_level_per_eV_per_atom": 0.41, "mean_states_per_eV_per_atom_in_ranges_from_the_fermi_level": {"−1.5 to 0 eV": 0.42, "−0.3 to 0 eV": 0.35, "0 to 0.3 eV": 0.45, "0 to 1.5 eV": 0.49}, "shares_at_the_fermi_level_percent": {"Sc 3d": 57, "Zr 4d": 17, "C 2p": 8, "the rest": 18}, "states_at_the_fermi_level_per_eV_per_atom_of_its_element": {"Sc 3d": 0.58, "Zr 4d": 0.35, "C 2p": 0.077}}, "structure": {"cell": {"a": 3.331, "c": 25.391}, "sites": [["Sc", "6c", 0, 0, 0.2324], ["Zr", "3a", 0, 0, 0], ["C", "6c", 0, 0, 0.3887]], "relaxed_in": "r²SCAN", "starting_structure": "a calculated one, made by putting other elements into a structure from the Materials Project or the Crystallography Open Database and relaxing it with the learned potential PET-OMat"}, "ground_state": {"method": "r²SCAN", "program": "our DFT code", "energy_above_hull_meV_per_atom": 8, "magnetic_order": "none"}, "notes_on_the_results": {"notes": ["Part of Zr 4d lies far down, among the s bands, which pull its lower mark down to −9.0 eV, and can pull its centre too, which comes out at −3.05 eV, so neither is given as a value.", "Part of Sc 3d lies far down, among the s bands, which pull its lower mark down to −6.7 eV, so that isn't given as a value.", "Within 1.5 eV of the Fermi level the density of states, per eV and atom and averaged over about 0.1 eV, is highest (0.64) at +0.65 eV. Within 1.5 eV of the Fermi level it is lowest (0.26) at −0.35 eV."]}, "run_times": {"this_property": ["Our DFT code, r²SCAN single point with density of states (5 atoms, 12×12×12 k-mesh, 23×23×23 k-mesh for the density of states): 21 s on 16 vCPUs (AMD EPYC)."]}}